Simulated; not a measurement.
{"subject": "A step of wet etching: the Ge–Sn bond of GeH₃–SnH₃, attacked in water by peracetic acid, as an oxidant, with 3 further water molecules", "context": "The cluster is a free molecule that stands for one site of GeSn, with no lattice to hold it. The etchant is met in mixtures of HF, H₂O₂ and acetic acid. Clusters and etchants are crossed systematically, so this needn't be a workable etch, and one step's rate isn't a film's etch rate.", "cluster_smiles": "[GeH3:1][SnH3:2]", "etchant_smiles": "[OH:3][O:4]C(C)=O", "numbered_atoms": "1 is the centre, 2 leaves it, and 3 or an atom like it attacks, and parts from 4. Protons on N, O, S and halogens are free to move, so the names are of the starting forms.", "total_charge": 0, "method": {"search": "A learned potential (OrbMol-v2), with a correction for the solvent that we fitted to DFT, searched at random for the complexes, intermediates and saddles, with protons passing directly or by way of the other molecules. It kept only paths on which the named etchant breaks the named bond, though a water may bind the centre too, and which leave the cluster's other bonds whole. So an attack by another of the molecules, on another bond or on a capping group may be faster. Most of that search ran on a quicker network that we taught to copy the potential, which then refined the lowest. A further search sought only a 1,2-shift, in which the oxidant's O binds one end of the bond, and the other end moves on to it as the oxidant splits. All structures are closed shells, so no path by way of radicals, or of the solid's own electrons and holes, was searched.", "structures_and_vibrations": "B3LYP-D4 in PySCF, in a C-PCM continuum of water with SMD's radii (but at least 2 Å for metals), then converged the lowest candidates, followed each saddle downhill to both its ends by relaxations in short steps, and gave the vibrations, by differences of its forces. Its basis is def2-SVP on H to F, and def2-TZVP on heavier atoms without the main groups' f functions, with diffuse functions on N, chalcogens and halogens. Every structure, vibration and energy here is from DFT or beyond. ", "energies": "Final energies are single points by PySCF, in the def2-TZVPD basis with density fitting, in SMD's continuum of water at 25 °C, with SMD18's radii for Br and I and at least 2 Å for each metal. Elements past Kr have def2's scalar-relativistic core potentials, and there is no other relativity, no spin–orbit coupling and no counterpoise correction. The second continuum is C-PCM, with 1.2 times the van der Waals radii (1.32 Å for H, and at least 2.4 Å for metals) and no surface tensions. The values in a vacuum are on the same structures. There most ions with two or more negative charges don't bind their last electrons, which only the basis holds in. CCSD(T) is a composite estimate of its basis limit in a vacuum, with ωB97M-V's solvation energy added: Hartree–Fock in quadruple zeta, MP2's correlation extrapolated from triple and quadruple zeta (both by PySCF), and Psi4's DLPNO-CCSD(T) less its local MP2 in triple zeta, with its normal cut-offs, but for a tight one on pairs and looser ones on triples. The bases are jun-cc-pV(n+d)Z for H, B to F and Al to Cl, cc-pwCVnZ for the d block, and aug-cc-pwCVnZ less its highest diffuse shell for the heavier p block, with core potentials from Cu on. The d block's outer cores and the heavier p block's d shells are correlated, and other cores are frozen. On 14 small reactions of ours, the local approximation was 0.014 eV (0.6% of their mean size) from canonical CCSD(T) on average, and at most 0.04 eV (3%), and bound every complex a little too weakly.", "charges_and_bond_orders": "Charges, Wiberg's bond orders (both in intrinsic atomic orbitals) and frontier levels are ωB97M-V's in SMD. Atoms are numbered by their lines in that point's own structure, and angles are in degrees.", "free_energies": "A free energy adds to each method's energy the zero-point and thermal terms of a rigid rotor and harmonic oscillator, with Grimme's free-rotor entropy for soft modes, at 1 mol/L. Each state is the lowest arrangement that was found for it, with no symmetry number or entropy of conformers, so values are for one bond. Changes of conformer and of hydrogen bonds, the moves of protons away from an intermediate's centre or within the reactants' and products' complexes, and a metal's uptake of water are all taken to be fast.", "barriers_and_rates": "The barrier is the largest rise in free energy along the path, from the separate reactants, their complex, or any intermediate that is reached before that rise's top. B3LYP-D4, with estimated thermal terms, judges which minima off the path are so reached. But where such a minimum seemed deep enough to raise the barrier, and its way in lay within about 30 kJ/mol of that top, ωB97M-V at 25 °C settles it for all methods. Every method's barrier is along the path that is lowest by ωB97M-V, which needn't be its own lowest. Rates are Eyring's, with no tunnelling or recrossing. The continuum is that of pure water at 25 °C at every temperature, which is a rough stand-in for a hot or concentrated bath, and its own entropy is counted in the energy. Bringing molecules together costs a gas's entropy here, so a barrier from the separate reactants probably grows too fast with temperature, by roughly 15 kJ/mol in 100 K, and these rates give no reliable activation energy."}, "known_errors": "These calculations missed their check against measurements, in every method. On 31 measured rates of molecules in water, ωB97M-V's barriers are 13 kJ/mol (17%) off on average, which is over a hundredfold in rate. It orders 49 of 53 clearly different pairs of molecules' rates rightly, but its differences are about as far off as the measured ones are large. Against 19 etch rates of Si, Ge and their compounds, each taken as one site's barrier, it's 27 kJ/mol (30%) off, and orders only 16 of 21 clear pairs rightly, so it doesn't predict selectivities. Its 22 activation energies are 30 kJ/mol (51%) too low on average. No molecule tested an oxidation, fluoride's attack on Si, or any bond of Si or Ge but Si–O, and nothing tested HfO₂, ZrO₂, a low-k film or any III–V compound but AlN. In our oxidations by peroxides, ωB97M-V is on average 14 kJ/mol (about 12% of the barrier) above CCSD(T) at 100 highest saddles whose O–O is over 1.7 Å, by up to 49, but on average level with it at 292 shorter ones. So a barrier with a long O–O is probably too high, and its choice between two mechanisms with unlike O–O lengths is unreliable. The products' complex is the lowest oxidised form that was found, which may lie further steps beyond the last saddle. In our own tests, three new searches in place of the one, with an earlier and less thorough way of following them up, moved 102 barriers by 4 kJ/mol (6%) on average, 13 of them by over 10, and by at most 26. Converging and vibrating the structures again in a triple-zeta basis on every atom moved 21 smaller cases' barriers by 1.2 kJ/mol (1.4%) on average, and by at most 4. The forces leave out the grid's response. Adding it, on a finer grid, moved 34 structures' free energies by 0.3 kJ/mol on average (0.4% of a typical barrier), and by at most 3.", "separate_reactants": {"about": "The zero of every level is the cluster alone at 1 mol/L, and the etchant together with its waters at 1 mol/L, each in the continuum.", "cluster": {"centre": "Ge1", "centre's_charge": 0.16, "centre's_neighbours": [{"atoms": "Ge1–Sn2", "group": "SnH₃, which leaves", "length_ang": 2.61, "bond_order": 0.97, "charge": 0.59}, {"atoms": "Ge1–H3", "group": "H", "length_ang": 1.544, "bond_order": 0.97, "charge": -0.09, "angle_from_the_leaving_atom": 111}, {"atoms": "Ge1–H4", "group": "H", "length_ang": 1.543, "bond_order": 0.97, "charge": -0.09, "angle_from_the_leaving_atom": 110}, {"atoms": "Ge1–H5", "group": "H", "length_ang": 1.543, "bond_order": 0.97, "charge": -0.09, "angle_from_the_leaving_atom": 111}], "highest_filled_eV": -9.477, "lowest_empty_eV": 1.099}, "etchant_with_its_waters": {"molecules": "C₂H₄O₃ + 3 H₂O", "highest_filled_eV": -11.032}}, "mechanism": "oxidation in one step", "lowest_path_found": [{"point": "the reactants' complex", "molecules": "C₂H₄O₃ + GeSnH₆ + 3 H₂O", "free_energy_at_25_C_kJ_per_mol": {"ωB97M-V": 22.6, "PBE0-D3(BJ)": 21.1, "r²SCAN-D4": 24.2, "LC-ωPBE-D3(BJ)": 20.7, "ωB97M-V in C-PCM": 37.4}, "energy_without_thermal_terms_by_ωB97M-V_kJ_per_mol": -27.9, "centre": "Ge1", "centre's_charge": 0.15, "centre's_neighbours": [{"atoms": "Ge1–Sn2", "group": "SnH₃, which leaves", "length_ang": 2.609, "bond_order": 0.98, "charge": 0.58}, {"atoms": "Ge1–H11", "group": "H", "length_ang": 1.537, "bond_order": 0.97, "charge": -0.09, "angle_from_the_leaving_atom": 112}, {"atoms": "Ge1–H12", "group": "H", "length_ang": 1.544, "bond_order": 0.97, "charge": -0.08, "angle_from_the_leaving_atom": 110}, {"atoms": "Ge1–H13", "group": "H", "length_ang": 1.543, "bond_order": 0.97, "charge": -0.08, "angle_from_the_leaving_atom": 110}], "imaginary_modes_counted_as_real_per_cm": ["62i"]}, {"point": "saddle 1", "what": "Between the two ends of its descents, Ge1–O3 forms, Sn2–O3 forms, Ge1–Sn2 breaks and O3–O4 breaks.", "unstable_mode_per_cm": "532i", "that_mode_mostly_changes": ["O3–O4", "Ge1–O3", "Sn2–O3"], "free_energy_at_25_C_kJ_per_mol": {"ωB97M-V": 139.0, "PBE0-D3(BJ)": 117.9, "r²SCAN-D4": 80.6, "LC-ωPBE-D3(BJ)": 163.6, "ωB97M-V in C-PCM": 148.2}, "energy_without_thermal_terms_by_ωB97M-V_kJ_per_mol": 94.0, "centre": "Ge1", "centre's_charge": 0.26, "centre's_neighbours": [{"atoms": "Ge1–Sn2", "group": "SnH₃(O), which leaves", "length_ang": 2.769, "bond_order": 0.69, "charge": 0.67}, {"atoms": "Ge1–O3", "group": "OH(O)(Sn)", "length_ang": 2.466, "bond_order": 0.23, "charge": -0.43, "hydrogen_bonds_accepted": 0, "angle_from_the_leaving_atom": 57}, {"atoms": "Ge1–H11", "group": "H", "length_ang": 1.553, "bond_order": 0.92, "charge": -0.1, "angle_from_the_leaving_atom": 95}, {"atoms": "Ge1–H12", "group": "H", "length_ang": 1.536, "bond_order": 0.97, "charge": -0.08, "angle_from_the_leaving_atom": 111}, {"atoms": "Ge1–H13", "group": "H", "length_ang": 1.535, "bond_order": 0.97, "charge": -0.08, "angle_from_the_leaving_atom": 122}], "other_changing_bonds": [{"atoms": "Sn2–O3", "length_ang": 2.501, "bond_order": 0.2}, {"atoms": "O3–O4", "length_ang": 1.737, "bond_order": 0.64}]}, {"point": "the products' complex", "molecules": "GeSnC₂H₁₀O₃ + 3 H₂O", "free_energy_at_25_C_kJ_per_mol": {"ωB97M-V": -347.3, "PBE0-D3(BJ)": -326.4, "r²SCAN-D4": -333.4, "LC-ωPBE-D3(BJ)": -348.5, "ωB97M-V in C-PCM": -336.3}, "energy_without_thermal_terms_by_ωB97M-V_kJ_per_mol": -394.7, "centre": "Ge1", "centre's_charge": 0.82, "centre's_neighbours": [{"atoms": "Ge1–Sn2", "group": "SnH₃(O)(O), which leaves", "length_ang": 3.758, "bond_order": 0, "charge": 1.0}, {"atoms": "Ge1–O3", "group": "OH(Sn)", "length_ang": 1.84, "bond_order": 0.69, "charge": -0.84, "hydrogen_bonds_accepted": 0}, {"atoms": "Ge1–H11", "group": "H", "length_ang": 1.531, "bond_order": 0.95, "charge": -0.09}, {"atoms": "Ge1–H12", "group": "H", "length_ang": 1.536, "bond_order": 0.94, "charge": -0.11}, {"atoms": "Ge1–H13", "group": "H", "length_ang": 1.534, "bond_order": 0.95, "charge": -0.09}]}], "barrier": {"at_25_C_kJ_per_mol": {"ωB97M-V": 139.0, "PBE0-D3(BJ)": 117.9, "r²SCAN-D4": 80.6, "LC-ωPBE-D3(BJ)": 163.6, "ωB97M-V in C-PCM": 148.2}, "range_over_the_methods_kJ_per_mol": 83.0, "that_range_as_percent_of_ωB97M-V's_barrier": 60, "by_ωB97M-V_it_runs": "from the separate reactants to saddle 1", "its_parts_by_ωB97M-V_kJ_per_mol": {"energy_in_a_vacuum": 107.7, "the_continuum": -13.7, "zero_point_energy": -1.4, "thermal_enthalpy": 3.6, "minus_T_times_entropy": 42.8}, "the_same_rise_by_the_structures'_B3LYP-D4_kJ_per_mol": 105.2}, "rates": [{"celsius": 25, "barrier_by_ωB97M-V_kJ_per_mol": 139.0, "log10_of_the_rate_per_second_with_1_mol_per_L_of_etchant": {"ωB97M-V": -11.6, "PBE0-D3(BJ)": -7.9, "r²SCAN-D4": -1.3, "LC-ωPBE-D3(BJ)": -15.9, "ωB97M-V in C-PCM": -13.2}, "log10_of_the_dilute_rate_constant_from_the_separate_reactants_by_ωB97M-V_L_per_mol_s": -11.6}, {"celsius": 80, "barrier_by_ωB97M-V_kJ_per_mol": 147.6, "log10_of_the_rate_per_second_with_1_mol_per_L_of_etchant": {"ωB97M-V": -9.0, "PBE0-D3(BJ)": -5.8, "r²SCAN-D4": -0.3, "LC-ωPBE-D3(BJ)": -12.6, "ωB97M-V in C-PCM": -10.3}}], "net_reaction": {"about": "That bond's reaction with the neutral reagent, between separate molecules in the continuum with no explicit water, each at 1 mol/L but for water, which is pure. The path's own products may differ from these, as by taking up water. Against eight measured equilibria, ωB97M-V's net reactions are 28 kJ/mol (109%) too favourable for the four in which HF replaces a borate's OH, and 6 (47%) off on average for the rest.", "smiles": "CC(=O)OO + [GeH3][SnH3] >> CC(=O)O + [GeH3][O][SnH3]", "free_energy_at_25_C_kJ_per_mol": {"ωB97M-V": -333.7, "PBE0-D3(BJ)": -315.0, "r²SCAN-D4": -319.8, "LC-ωPBE-D3(BJ)": -334.8, "CCSD(T)": -342.5, "ωB97M-V in C-PCM": -323.5}, "energy_without_thermal_terms_by_ωB97M-V_kJ_per_mol": -336.8}, "starts_in_the_search": 11739, "doubts": ["Some of these results are doubtful; see the notes after them."], "series": ["MH₃–M′H₃, in which what changes is the elements M and M′", "GeH₃–SnH₃ with each etchant"], "structures_ang": {"the separate cluster": ["Ge -0.164 -1.088 -0.749", "Sn 0.156 1.044 0.721", "H -1.612 -1.182 -1.276", "H 0.789 -1.053 -1.963", "H 0.135 -2.367 0.061", "H -0.197 2.469 -0.172", "H 1.773 1.162 1.289", "H -0.880 1.014 2.090"], "the reactants' complex": ["Ge 0.256 -2.102 -0.785", "Sn 1.869 -2.062 1.265", "O 0.016 2.331 0.915", "O -0.349 1.165 1.658", "C -1.571 0.694 1.334", "C -1.926 -0.486 2.184", "O -2.269 1.177 0.465", "O -1.450 2.170 -2.051", "O 2.084 1.556 -0.455", "O 0.919 1.058 -2.851", "H -0.645 -0.858 -0.834", "H 1.069 -2.149 -2.098", "H -0.645 -3.355 -0.737", "H 2.886 -3.447 1.258", "H 1.029 -2.028 2.759", "H 2.898 -0.683 1.212", "H 0.022 1.401 -2.610", "H -1.947 -1.375 1.534", "H -2.937 -0.333 2.590", "H -1.206 -0.644 2.995", "H -2.224 1.946 -2.590", "H -1.682 1.878 -1.143", "H 2.451 0.742 -0.073", "H 0.829 1.999 0.396", "H 1.725 1.299 -1.346", "H 0.796 0.106 -2.990"], "saddle 1": ["Ge 0.056 1.807 2.680", "Sn 1.911 -0.077 1.858", "O -0.008 0.721 0.467", "O -0.582 0.620 -1.169", "C -0.136 1.650 -1.860", "C -0.511 1.543 -3.324", "O 0.525 2.570 -1.400", "O 0.804 -1.878 -1.574", "O -0.940 -3.319 -0.009", "O -1.855 -1.027 1.127", "H 0.572 1.866 4.143", "H 0.325 3.161 2.006", "H -1.447 1.495 2.733", "H 1.382 -1.676 1.576", "H 2.803 -0.060 3.342", "H 2.921 0.505 0.608", "H -0.716 0.041 0.753", "H -1.388 0.903 -3.483", "H -0.689 2.551 -3.723", "H 0.349 1.101 -3.854", "H 1.608 -1.783 -1.038", "H 0.362 -1.009 -1.501", "H -0.300 -2.884 -0.626", "H -1.583 -3.765 -0.582", "H -1.886 -1.147 2.089", "H -1.577 -1.907 0.759"], "the products' complex": ["Ge -3.521 -1.508 -1.792", "Sn -0.131 -0.591 -0.455", "O -2.315 -1.467 -0.403", "O 1.546 1.463 1.400", "C 2.305 1.068 0.496", "C 3.732 1.552 0.402", "O 1.939 0.228 -0.419", "O -0.954 1.309 2.630", "O -3.096 -0.228 1.834", "O 3.625 -0.680 -2.397", "H -2.742 -2.201 -2.913", "H -3.887 -0.054 -2.127", "H -4.724 -2.319 -1.292", "H 0.028 -1.293 1.079", "H -0.824 0.943 -0.673", "H 0.225 -1.520 -1.830", "H 3.083 -1.312 -2.891", "H 3.885 2.049 -0.569", "H 4.415 0.689 0.437", "H 3.970 2.248 1.216", "H -0.108 1.315 2.128", "H -1.205 2.242 2.706", "H -3.266 -0.825 2.579", "H -2.696 -1.066 0.431", "H -2.310 0.309 2.107", "H 3.029 -0.349 -1.684"]}, "notes_on_the_results": {"doubts": ["The structures' own method gives a barrier 34 kJ/mol lower, so ωB97M-V's own saddle may lie elsewhere."]}, "run_times": ["search by a learned potential (OrbMol-v2) plus a model of solvation, 3 runs (26 atoms): 378 to 618 s each on 32 vCPUs (AMD EPYC).", "convergence of saddles, with the descents to their ends, by B3LYP-D4 in C-PCM water, in PySCF, 3 runs (26 atoms): 1,133 to 1,417 s each on 8 vCPUs (AMD EPYC).", "relaxation of the lowest candidates by B3LYP-D4 in C-PCM water, in PySCF, 2 runs (26 atoms): 470 to 512 s each on 8 vCPUs (AMD EPYC).", "vibrations by B3LYP-D4 in C-PCM water, in PySCF, 5 runs (18 to 26 atoms): 214 to 1,394 s each on 16 vCPUs (AMD EPYC, Intel Xeon).", "def2-TZVPD single points in PySCF, in four functionals in SMD water, and in ωB97M-V also in C-PCM and a vacuum, 10 runs (8 to 26 atoms): 44 to 1,392 s each on 4 vCPUs (AMD EPYC, Intel Xeon).", "search by a learned potential (OrbMol-v2) plus a model of solvation, 4 runs (8 to 9 atoms): 22 to 279 s each on 4 vCPUs (AMD EPYC).", "relaxation of the lowest candidates by B3LYP-D4 in C-PCM water, in PySCF, 5 runs (8 to 18 atoms): 22 to 246 s each on 4 vCPUs (AMD EPYC).", "vibrations by B3LYP-D4 in C-PCM water, in PySCF, 4 runs (8 to 9 atoms): 50 to 86 s each on 4 vCPUs (AMD EPYC).", "search by a learned potential (OrbMol-v2) plus a model of solvation, 2 runs (18 atoms): 284 to 634 s each on 16 vCPUs (AMD EPYC)."]}